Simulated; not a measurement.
{"molecule": "MoCl2(OMe)", "what": "How dichloro(methoxo)molybdenum ionises, takes up an electron and breaks into ions, in the gas", "formula": "CH3Cl2MoO", "ligands": {"OMe": "methoxo"}, "about": "Each species is calculated as one molecule in vacuum, in its lowest form found. Molecules are chosen to fill series, and some have never been made.", "series": ["The ions of MCl2(OMe), in the gas", "The ions of MoCl2X, in the gas", "The ions of MoClₙ(OMe), in the gas", "The ions of MoCl₃₋ₙ(OMe)ₙ, in the gas", "Ions by the loss of Cl from MCl2(OMe), in the gas", "Ions by the loss of Cl from MoCl2X, in the gas", "Ions by the loss of Cl from MoClₙ(OMe), in the gas", "Ions by the loss of OMe from MCl2(OMe), in the gas", "Ions by the loss of X from MoCl2X, in the gas", "Ions by the loss of OMe from MoClₙ(OMe), in the gas"], "method": {"program": "PySCF 2.15.1, with density fitting. Our own code converges most of its orbitals, by direct minimisation, moves the atoms, and does some of its sums in a faster order.", "structures": "Relaxed in ωB97X-D3(BJ) and def2-TZVP (def2-SVP on C and H past 12 atoms), with core potentials beyond Kr, and with diffuse s and p functions for an anion. Differences of its forces gave the harmonic vibrations. Hirshfeld's charges and spins rest on spherical, spin-restricted Hartree–Fock atoms in their ground configurations, with fractional fillings.", "search": "A neutral's shapes, conformers and spins were searched with the learned potential OrbMol-v2, and then with DFT. Each ion was relaxed in its likely spins, first in def2-SVP, from the neutral's structure, from forms that the potential proposed and, with up to 8 atoms, from stretched and bent ones. It's the lowest form that any start reached, even if its bonds changed. Other isomers weren't searched for, and may lie lower.", "energies": "Differences of single points on those structures, with all electrons and scalar relativity (X2C), in x2c-TZVPPall with diffuse s, p and d functions (on H, x2c-TZVPall with a diffuse s). Each electronic state is the lowest found in ωB97X-D3(BJ), and the other methods start from it. Open shells are unrestricted, and so is a singlet where that was found to lower it. The main method is ωB97M-V, whose VV10 term is added after convergence, and B2GP-PLYP is a double hybrid. Each species has the spin that is lowest in ωB97M-V, unless all three other functionals put another lower. PBE0, and r²SCAN more so, tend to spread a hole or an extra electron too widely, which makes such ions too stable. An anion counts only if it holds its electron, in ωB97M-V and at its own structure, since the energy of one that doesn't depends on the basis.", "CCSD(T)": "On BHandHLYP's determinant of the same state, in x2c-QZVPPall with diffuse s to f functions (on H, x2c-TZVPPall with diffuse s and p). The empty orbitals are cut to the natural ones with fillings over about 10⁻⁴, and MP2 adds the rest. The valence is correlated, with the outer core of groups 1 to 12 and the filled d shell of groups 13 and 14. It isn't extrapolated to a complete basis.", "shared_terms": "Every method's value includes the same spin–orbit shift, from two-component X2C with Boettger's screening, in a split-valence basis, with 30% exact and 70% non-collinear Slater exchange, whose spin part is scaled where a transition metal's spin would otherwise change. In tests that scaling itself lowered a state by up to 0.14 eV (2% of an ionisation energy), and which states had it isn't recorded. The shift can also miss much of a degenerate level's lowering, which matters most in small radicals of heavy metals. Adiabatic values and thresholds are for 0 K, with the same unscaled zero-point energies. Vertical ones have none. An affinity is positive where the anion lies below the neutral.", "neutrals_whose_search_was_refined_in_PBE0-D3(BJ)_in_dft": ["MoCl2", "OCH3"]}, "checks_against_measurements": ["On 24 measured vertical ionisation energies of transition metals' compounds (d⁰ and d¹⁰ halides and oxides, metallocenes and two carbonyls), ωB97M-V is off by a mean of 0.22 eV (2.3%), which passes the limit of 5% that was set beforehand, as do its trends. It had no case like this one, so this counts as unchecked.", "On 23 measured adiabatic ionisation energies of transition metals' compounds (small oxides, carbonyls, Cp compounds and three monofluorides), ωB97M-V is off by a mean of 0.22 eV (2.9%), which passes the limit of 5% that was set beforehand, as do its trends. It had no case like this one, so this counts as unchecked.", "On 36 measured adiabatic electron affinities of transition metals' compounds (mostly oxides and carbonyls, with only two halides), ωB97M-V is off by a mean of 0.20 eV (9.8%), which passes the limit of 12% that was set beforehand, as do its trends. It had no case like this one, so this counts as unchecked.", "On 14 measured vertical detachment energies (two thirds of them of metal halides' closed-shell anions), ωB97M-V is off by a mean of 0.13 eV (2.7%), but that is too few to judge. It gave no value for 1 more. Its mean signed error is -2.0%, and its largest is 0.22 eV. Its differences between related molecules are 17% off, and 5 of the 5 that are clearly not zero have the right sign. The other methods' mean errors are PBE0-D3(BJ) 11.1% on 14, r²SCAN-D4 15.0% on 14, B2GP-PLYP-D3(BJ) 5.4% on 14, CCSD(T) 1.2% on 14.", "On 16 measured thresholds of dissociative ionisation (of halomethanes, three hydrides and three carbonyls), ωB97M-V is off by a mean of 0.25 eV (2.1%), which passes the limit of 3% that was set beforehand, as do its trends. It had no case like this one, so this counts as unchecked.", "Vertical affinities and the other thresholds have no check of their own."], "check_of_the_search": "120 of these molecules, of up to 25 atoms, were drawn at random and calculated again from other starts, with twice the search. Of 63 main-group ones, 59 kept their ionisation energies and adiabatic affinity within 0.05 eV (about 0.5% of an ionisation energy), and in 1 a value changed by over 0.2 eV or only one search found the ion. Of 57 with a transition metal, 54 kept their ionisation energies and adiabatic affinity within 0.05 eV (about 0.5% of an ionisation energy), and in none a value changed by over 0.2 eV or only one search found the ion.", "check_in_a_second_code": "Psi4 1.11 repeated ωB97M-V's single points for 56 small molecules drawn at random, from its own first guess and with no search for the electronic state. Of 99 adiabatic ionisation energies and affinities, 88 agree within 0.02 eV (about 0.2% of an ionisation energy, or 1% of an affinity), and 9 differ by over 0.1 eV. In 8 of those Psi4's total energies are the higher, as they would be if it stopped in a higher state. The median difference is 0.3 meV. ", "ionisation": {"vertical_ionisation_energy": {"eV": {"ωB97M-V": 8.76, "PBE0-D3(BJ)": 8.66, "r²SCAN-D4": 8.41, "B2GP-PLYP-D3(BJ)": 8.53, "CCSD(T)": 8.64}, "agreement": "They agree on its sign, and span 0.35 eV (4% of ωB97M-V's).", "of_which_eV": {"spin–orbit": -0.03}}, "adiabatic_ionisation_energy": {"eV": {"ωB97M-V": 8.07, "PBE0-D3(BJ)": 7.98, "r²SCAN-D4": 7.81, "B2GP-PLYP-D3(BJ)": 7.83, "CCSD(T)": 7.96}, "agreement": "They agree on its sign, and span 0.26 eV (3% of ωB97M-V's).", "of_which_eV": {"zero-point": 0.01, "spin–orbit": 0.0}}, "the_ion's_relaxation_from_the_neutral's_structure_in_ωB97M-V_eV": -0.73, "the_orbital_that_is_emptied_in_ωB97M-V": {"percent_on": {"Mo 4d": 73, "Cl 3p": 10, "O 2p": 9}, "rms_radius_Å": 1.5, "without_that_electron_it_is_a": "triplet"}}, "attachment": {"vertical_electron_affinity": {"eV": {"ωB97M-V": 1.12, "PBE0-D3(BJ)": 0.93, "r²SCAN-D4": 0.91, "B2GP-PLYP-D3(BJ)": 1.06, "CCSD(T)": 1.11}, "agreement": "They agree on its sign, and span 0.21 eV (19% of ωB97M-V's).", "of_which_eV": {"spin–orbit": 0.0}}, "adiabatic_electron_affinity": {"eV": {"ωB97M-V": 1.72, "PBE0-D3(BJ)": 1.63, "r²SCAN-D4": 1.57, "B2GP-PLYP-D3(BJ)": 1.6, "CCSD(T)": 1.69}, "agreement": "They agree on its sign, and span 0.15 eV (9% of ωB97M-V's).", "of_which_eV": {"zero-point": 0.04, "spin–orbit": 0.0}}, "anion's_vertical_detachment_energy": {"eV": {"ωB97M-V": 2.64, "PBE0-D3(BJ)": 2.61, "r²SCAN-D4": 2.52, "B2GP-PLYP-D3(BJ)": 2.57, "CCSD(T)": 2.65}, "agreement": "They agree on its sign, and span 0.13 eV (5% of ωB97M-V's).", "of_which_eV": {"spin–orbit": 0.0}}, "the_ion's_relaxation_from_the_neutral's_structure_in_ωB97M-V_eV": -0.57, "the_extra_electron's_orbital_in_the_relaxed_anion_in_ωB97M-V": {"percent_on": {"Mo 4d": 67, "Cl 3p": 16, "Mo 5s": 5, "O 2p": 4, "beyond the free atoms' filled and partly filled shells": 5}, "rms_radius_Å": 1.6, "without_that_electron_it_is_a": "quartet"}}, "breaking": {"a_threshold_is": "The least energy that an electron has to bring, for two parts at rest in their lowest forms. An ion can appear later than that, since no barrier or rate of breaking is calculated, and attachment happens only at the molecule's resonances, which aren't calculated either. A negative threshold means that the step gives out energy. To break a bond into neutrals or an ion pair, an electron usually has to excite the molecule first, which can take several eV more than the energy given. Only the breaks that are listed were calculated, and another, such as one within a ligand or the loss of H2 or HX, may need less.", "breaks": [{"parts": [{"species": "MoCl(OMe)", "name": "chloro(methoxo)molybdenum", "spins": {"MoCl(OMe)": "quintet", "MoCl(OMe)⁺": "quartet", "MoCl(OMe)⁻": "sextet"}, "in_ωB97M-V_eV": {"adiabatic ionisation energy": 7.45, "adiabatic electron affinity": 1.41}}, {"species": "Cl", "name": "chlorine atom", "spins": {"Cl": "doublet", "Cl⁺": "triplet", "Cl⁻": "singlet"}, "in_ωB97M-V_eV": {"adiabatic ionisation energy": 12.99, "adiabatic electron affinity": 3.59}}], "thresholds": [{"bond dissociation energy at 0 K": "MoCl2(OMe) → MoCl(OMe) + Cl", "eV": {"ωB97M-V": 4.22, "PBE0-D3(BJ)": 4.21, "r²SCAN-D4": 4.28, "B2GP-PLYP-D3(BJ)": 4.26, "CCSD(T)": 4.19}, "agreement": "They agree on its sign, and span 0.09 eV (2% of ωB97M-V's).", "of_which_eV": {"zero-point": -0.05, "spin–orbit": -0.04}}, {"dissociative ionisation": "e⁻ + MoCl2(OMe) → MoCl(OMe)⁺ + Cl + 2 e⁻", "eV": {"ωB97M-V": 11.67, "PBE0-D3(BJ)": 11.62, "r²SCAN-D4": 11.6, "B2GP-PLYP-D3(BJ)": 11.54, "CCSD(T)": 11.55}, "agreement": "They agree on its sign, and span 0.13 eV (1% of ωB97M-V's).", "of_which_eV": {"zero-point": -0.03, "spin–orbit": -0.04}, "dissociation_energy_of_MoCl2(OMe)⁺_into_these_in_ωB97M-V_eV": 3.61}, {"dissociative ionisation": "e⁻ + MoCl2(OMe) → MoCl(OMe) + Cl⁺ + 2 e⁻", "eV": {"ωB97M-V": 17.21, "PBE0-D3(BJ)": 17.18, "r²SCAN-D4": 17.31, "B2GP-PLYP-D3(BJ)": 17.14, "CCSD(T)": 17.1}, "agreement": "They agree on its sign, and span 0.21 eV (1% of ωB97M-V's).", "of_which_eV": {"zero-point": -0.05, "spin–orbit": -0.01}, "dissociation_energy_of_MoCl2(OMe)⁺_into_these_in_ωB97M-V_eV": 9.14}, {"dissociative attachment": "e⁻ + MoCl2(OMe) → MoCl(OMe)⁻ + Cl", "eV": {"ωB97M-V": 2.81, "PBE0-D3(BJ)": 2.75, "r²SCAN-D4": 2.88, "B2GP-PLYP-D3(BJ)": 2.86, "CCSD(T)": 2.71}, "agreement": "They agree on its sign, and span 0.17 eV (6% of ωB97M-V's).", "of_which_eV": {"zero-point": -0.1, "spin–orbit": -0.04}, "dissociation_energy_of_MoCl2(OMe)⁻_into_these_in_ωB97M-V_eV": 4.54}, {"dissociative attachment": "e⁻ + MoCl2(OMe) → MoCl(OMe) + Cl⁻", "eV": {"ωB97M-V": 0.64, "PBE0-D3(BJ)": 0.69, "r²SCAN-D4": 0.71, "B2GP-PLYP-D3(BJ)": 0.75, "CCSD(T)": 0.67}, "agreement": "They agree on its sign, and span 0.11 eV (17% of ωB97M-V's).", "of_which_eV": {"zero-point": -0.05, "spin–orbit": 0.0}, "dissociation_energy_of_MoCl2(OMe)⁻_into_these_in_ωB97M-V_eV": 2.36}, {"ion pair": "e⁻ + MoCl2(OMe) → MoCl(OMe)⁺ + Cl⁻ + e⁻", "eV": {"ωB97M-V": 8.09, "PBE0-D3(BJ)": 8.1, "r²SCAN-D4": 8.02, "B2GP-PLYP-D3(BJ)": 8.03, "CCSD(T)": 8.03}, "agreement": "They agree on its sign, and span 0.08 eV (1% of ωB97M-V's).", "of_which_eV": {"zero-point": -0.03, "spin–orbit": 0.0}}]}, {"parts": [{"species": "MoCl2", "name": "molybdenum dichloride", "spins": {"MoCl2": "quintet", "MoCl2⁺": "quartet", "MoCl2⁻": "sextet"}, "in_ωB97M-V_eV": {"adiabatic ionisation energy": 8.69, "adiabatic electron affinity": 2.35}}, {"species": "OCH3", "name": "methoxy radical", "spins": {"OCH3": "doublet", "OCH3⁺": "singlet", "OCH3⁻": "singlet"}, "in_ωB97M-V_eV": {"adiabatic ionisation energy, to OCH3⁺ (rearranged)": 7.17, "adiabatic electron affinity": 1.46}, "notes": ["OCH3⁺ has 1 stretched or broken C–H bond (1.89 Å) and 1 new O–H contact at a bonding distance (0.98 Å).", "In the search's def2-SVP, the lowest form with the neutral's bonds is a triplet 3.5 eV higher, which may not be a minimum."]}], "thresholds": [{"bond dissociation energy at 0 K": "MoCl2(OMe) → MoCl2 + OCH3", "eV": {"ωB97M-V": 3.79, "PBE0-D3(BJ)": 3.72, "r²SCAN-D4": 3.78, "B2GP-PLYP-D3(BJ)": 3.97, "CCSD(T)": 3.94}, "agreement": "They agree on its sign, and span 0.25 eV (7% of ωB97M-V's).", "of_which_eV": {"zero-point": -0.15, "spin–orbit": 0.0}}, {"dissociative ionisation": "e⁻ + MoCl2(OMe) → MoCl2⁺ + OCH3 + 2 e⁻", "eV": {"ωB97M-V": 12.48, "PBE0-D3(BJ)": 12.35, "r²SCAN-D4": 12.3, "B2GP-PLYP-D3(BJ)": 12.53, "CCSD(T)": 12.56}, "agreement": "They agree on its sign, and span 0.26 eV (2% of ωB97M-V's).", "of_which_eV": {"zero-point": -0.14, "spin–orbit": -0.01}, "dissociation_energy_of_MoCl2(OMe)⁺_into_these_in_ωB97M-V_eV": 4.41}, {"dissociative ionisation": "e⁻ + MoCl2(OMe) → MoCl2 + OCH3⁺ (rearranged) + 2 e⁻", "eV": {"ωB97M-V": 10.96, "PBE0-D3(BJ)": 11.08, "r²SCAN-D4": 11.22, "B2GP-PLYP-D3(BJ)": 11.14, "CCSD(T)": 11.09}, "agreement": "They agree on its sign, and span 0.26 eV (2% of ωB97M-V's).", "of_which_eV": {"zero-point": -0.04, "spin–orbit": 0.0}, "dissociation_energy_of_MoCl2(OMe)⁺_into_these_in_ωB97M-V_eV": 2.89}, {"dissociative attachment": "e⁻ + MoCl2(OMe) → MoCl2⁻ + OCH3", "eV": {"ωB97M-V": 1.43, "PBE0-D3(BJ)": 1.34, "r²SCAN-D4": 1.44, "B2GP-PLYP-D3(BJ)": 1.61, "CCSD(T)": 1.5}, "agreement": "They agree on its sign, and span 0.27 eV (19% of ωB97M-V's).", "of_which_eV": {"zero-point": -0.16, "spin–orbit": 0.0}, "dissociation_energy_of_MoCl2(OMe)⁻_into_these_in_ωB97M-V_eV": 3.16}, {"dissociative attachment": "e⁻ + MoCl2(OMe) → MoCl2 + OCH3⁻", "eV": {"ωB97M-V": 2.32, "PBE0-D3(BJ)": 2.34, "r²SCAN-D4": 2.39, "B2GP-PLYP-D3(BJ)": 2.47, "CCSD(T)": 2.4}, "agreement": "They agree on its sign, and span 0.15 eV (6% of ωB97M-V's).", "of_which_eV": {"zero-point": -0.18, "spin–orbit": 0.0}, "dissociation_energy_of_MoCl2(OMe)⁻_into_these_in_ωB97M-V_eV": 4.05}, {"ion pair": "e⁻ + MoCl2(OMe) → MoCl2⁻ + OCH3⁺ (rearranged) + e⁻", "eV": {"ωB97M-V": 8.61, "PBE0-D3(BJ)": 8.7, "r²SCAN-D4": 8.88, "B2GP-PLYP-D3(BJ)": 8.78, "CCSD(T)": 8.64}, "agreement": "They agree on its sign, and span 0.27 eV (3% of ωB97M-V's).", "of_which_eV": {"zero-point": -0.05, "spin–orbit": 0.0}}]}], "notes": ["In ωB97M-V the lowest dissociative ionisation here is e⁻ + MoCl2(OMe) → MoCl2 + OCH3⁺ (rearranged) + 2 e⁻, at 10.96 eV. It's the lowest in the other methods too.", "Of the thresholds given, the lowest whose ion keeps its own bonds is e⁻ + MoCl2(OMe) → MoCl(OMe)⁺ + Cl + 2 e⁻, at 11.67 eV.", "In ωB97M-V the lowest dissociative attachment here is e⁻ + MoCl2(OMe) → MoCl(OMe) + Cl⁻, at 0.64 eV. It's the lowest in the other methods too."]}, "structures": [{"species": "MoCl2(OMe)", "spin": "quartet", "⟨S²⟩_in_ωB97M-V": 3.76, "spins_relaxed": ["doublet", "quartet"], "starts_relaxed": {"by the learned potential": 50, "by DFT": 10}, "in_ωB97X-D3(BJ)": {"parts": [{"part": "Mo", "count": 1, "Hirshfeld_charge_e": 0.61, "Hirshfeld_spin": 2.68}, {"part": "Cl", "count": 2, "distances_Å": {"Mo–Cl": 2.268}, "Hirshfeld_charge_e": -0.24, "Hirshfeld_spin": 0.11}, {"part": "OMe", "count": 1, "distances_Å": {"Mo–O": 1.841}, "Hirshfeld_charge_e": -0.12, "Hirshfeld_spin": 0.1}], "angles_degrees": {"Cl–Mo–Cl": [123], "Cl–Mo–O": [118, 119]}, "zero_point_energy_eV": 1.204, "harmonic_wavenumbers_cm⁻¹": "69 76 80 92 184 196 388 441 664 1088 1170 1195 1480 1491 1505 3040 3121 3149", "atoms_Å": "Mo 0.000 0.000 0.000; Cl -1.146 -1.891 0.502; Cl -0.621 2.044 0.762; C 2.879 -0.385 -0.261; O 1.613 -0.162 -0.873; H 3.537 0.453 -0.498; H 3.303 -1.308 -0.661; H 2.789 -0.475 0.827"}}, {"species": "MoCl2(OMe)⁺", "spin": "triplet", "⟨S²⟩_in_ωB97M-V": 2.01, "spins_relaxed": ["singlet", "triplet", "quintet"], "electronic_energies_of_other_low_spins_over_this_one_eV": {"singlet": {"ωB97M-V": 0.24, "PBE0-D3(BJ)": 0.28, "r²SCAN-D4": 0.21, "B2GP-PLYP-D3(BJ)": 0.26, "note": "This is a mixture of spins (⟨S²⟩ is 0.83 in ωB97M-V), so the pure singlet's gap may differ much. It's probably about twice as large."}}, "starts_relaxed": {"by the learned potential": 48, "by DFT": 15}, "in_ωB97X-D3(BJ)": {"parts": [{"part": "Mo", "count": 1, "Hirshfeld_charge_e": 0.9, "Hirshfeld_spin": 1.8}, {"part": "Cl", "count": 2, "distances_Å": {"Mo–Cl": 2.185}, "Hirshfeld_charge_e": -0.03, "Hirshfeld_spin": 0.11}, {"part": "OMe", "count": 1, "distances_Å": {"Mo–O": 1.741}, "Hirshfeld_charge_e": 0.16, "Hirshfeld_spin": -0.03}], "angles_degrees": {"Cl–Mo–Cl": [113], "Cl–Mo–O": [123]}, "zero_point_energy_eV": 1.212, "harmonic_wavenumbers_cm⁻¹": "38 61 63 104 116 222 456 492 598 1126 1156 1159 1472 1475 1482 3098 3209 3218", "atoms_Å": "Mo 0.000 0.000 0.000; Cl -1.121 -1.841 0.358; Cl -1.279 1.754 -0.248; C 3.187 0.114 -0.156; O 1.738 0.060 -0.084; H 3.443 0.817 -0.946; H 3.539 -0.893 -0.373; H 3.535 0.462 0.815"}}, {"species": "MoCl2(OMe)⁻", "spin": "quintet", "⟨S²⟩_in_ωB97M-V": 6.01, "spins_relaxed": ["singlet", "triplet", "quintet"], "electronic_energies_of_other_low_spins_over_this_one_eV": {"triplet": {"ωB97M-V": 0.47, "PBE0-D3(BJ)": 0.6, "r²SCAN-D4": 0.55, "B2GP-PLYP-D3(BJ)": 0.45}}, "starts_relaxed": {"by the learned potential": 48, "by DFT": 16}, "in_ωB97X-D3(BJ)": {"parts": [{"part": "Mo", "count": 1, "Hirshfeld_charge_e": 0.31, "Hirshfeld_spin": 3.57}, {"part": "Cl", "count": 2, "distances_Å": {"Mo–Cl": 2.416}, "Hirshfeld_charge_e": -0.46, "Hirshfeld_spin": 0.12}, {"part": "OMe", "count": 1, "distances_Å": {"Mo–O": 1.968}, "Hirshfeld_charge_e": -0.42, "Hirshfeld_spin": 0.16}], "angles_degrees": {"Cl–Mo–Cl": [147], "Cl–Mo–O": [96, 117]}, "zero_point_energy_eV": 1.165, "harmonic_wavenumbers_cm⁻¹": "53 58 91 116 124 220 281 325 531 1138 1177 1192 1476 1488 1500 2971 3018 3025", "atoms_Å": "Mo 0.000 0.000 0.000; Cl -1.728 -1.684 -0.119; Cl 0.551 2.307 0.472; C 2.985 0.205 -0.416; O 1.829 -0.574 -0.447; H 2.930 1.060 -1.105; H 3.848 -0.413 -0.709; H 3.187 0.617 0.584"}}], "run_times": ["search over shapes, conformers and spins, with the learned potential OrbMol-v2, 2 runs (7 to 8 atoms): 26 to 29 s each on 4 vCPUs (AMD EPYC, Intel Xeon).", "ωB97X-D3(BJ) relaxations of a neutral species, with its vibrations, and its single points in four functionals and with spin–orbit coupling, and its ions at that structure, its Hartree–Fock orbitals and its dipole in small fields, in PySCF (8 atoms): 1,576 s on 8 vCPUs (Intel Xeon).", "CCSD(T) in a quadruple-zeta basis, in PySCF, 12 runs (7 to 8 atoms): 521 to 2,518 s each on 16 vCPUs (AMD EPYC, Intel Xeon).", "search over the ions' shapes, conformers and spins, with the learned potential OrbMol-v2, 4 runs (3 to 8 atoms): 19 to 45 s each on 4 vCPUs (AMD EPYC, Intel Xeon).", "ωB97X-D3(BJ) relaxations of a cation, with its vibrations, and its single points in four functionals and with spin–orbit coupling, in PySCF (8 atoms): 1,260 s on 8 vCPUs (AMD EPYC).", "ωB97X-D3(BJ) relaxations of an anion, with its vibrations, and its single points in four functionals and with spin–orbit coupling, in PySCF (8 atoms): 1,281 s on 8 vCPUs (Intel Xeon).", "ωB97X-D3(BJ) relaxations of a neutral species, with its vibrations, and its single points in four functionals and with spin–orbit coupling, and its ions at that structure, its Hartree–Fock orbitals and its dipole in small fields, in PySCF, 4 runs (1 to 7 atoms): 20 to 1,556 s each on 4 vCPUs (AMD EPYC).", "ωB97X-D3(BJ) relaxations of a cation, with its vibrations, and its single points in four functionals and with spin–orbit coupling, in PySCF, 4 runs (1 to 7 atoms): 14 to 1,238 s each on 4 vCPUs (AMD EPYC, Intel Xeon).", "ωB97X-D3(BJ) relaxations of an anion, with its vibrations, and its single points in four functionals and with spin–orbit coupling, in PySCF, 4 runs (1 to 7 atoms): 13 to 1,144 s each on 4 vCPUs (AMD EPYC, Intel Xeon).", "CCSD(T) in a quadruple-zeta basis, in PySCF, 6 runs (1 to 5 atoms): 6 to 30 s each on 4 vCPUs (AMD EPYC).", "CCSD(T) in a quadruple-zeta basis, in PySCF, 6 runs (3 atoms): 232 to 439 s each on 8 vCPUs (AMD EPYC, Intel Xeon)."]}